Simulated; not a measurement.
{"material": "amorphous SiO₂/largely crystalline HfO₂ with an oxide layer of 50% Ac and 50% Sn", "family": "dipole layers between amorphous silica and largely crystalline hafnia", "design": {"dopant": "Ac", "codopant": "Sn", "share": 50}, "added_cations_1e14_per_cm2": {"Ac": 3.63, "Sn": 3.63}, "method": "Learned potentials made this structure. NEP89 quenched the two films, and PET-MAD relaxed them, and then, with every mass set to 25 u, melted the middle of the stack at 5000 K, held it at 3200 K for 4.5 ps, cooled it to 1400 K in 9 ps and then to 100 K, and relaxed it. r²SCAN at 500 eV (PAW, Γ point, dipole correction) then relaxed it for up to 12 steps, towards 0.12 eV/Å. Atoms tagged 0 stayed where the potentials put them, and those tagged 2 moved as one body. The undoped stacks' and crystalline oxides' values were calculated beforehand in the DFT code, with the same PAW files. A threshold shift is the vacuum step of a blank, which is the same stack with a layer of HfO₂, less this stack's.", "check_against_measurements": "This method missed its check: for six elements, differences between mean shifts were 0.32 V off, where 0.25 was allowed and predicting no change gives 0.44. That supports a large change's direction, and not its size. The other quantities are unchecked. No measured shift was compared for Ac. No measured shift was compared for Sn.", "limits": "There is no silicon channel, gate metal or fixed charge, and the layer was put at the interface by hand. The potentials have no explicit long-range electrostatics. PET-MAD's energies favour large dipoles more than r²SCAN's do, so it probably exaggerates differences between layers. The slab's free faces can set its gap. The melt's height is fixed by an assumed volume for each oxide, which the added thickness mostly repeats.", "note": "This is one small glass. Its step scatters from glass to glass by 0.6 to 1.2 V, depending on the layer, so only the mean of many is a prediction. A state's shares are as the DFT code divides it among the atoms, and another division would give other shares.", "zero_of_the_shifts": "The blank only adds HfO₂ to HfO₂, which should shift nothing, yet its vacuum step lies 0.26 ± 0.05 V from that of the stack with no layer, for an unknown cause. So the zero of these shifts is unsure by about that much, and those from the blank were mostly more negative than the measured ones.", "threshold_shift_of_all_cells_V": {"mean": -0.503, "standard_error": 0.077, "cells": 111, "mean_from_the_stack_with_no_layer": -0.244}, "left_out_of_the_mean_because": "the gap was under 0.2 eV", "r2SCAN": {"vacuum_step_hafnia_less_silica_eV": 0.444, "slab_gap_eV": 0.035, "highest_filled_state_shares": {"O": 0.95, "Si": 0.0, "Hf": 0.04, "Sn": 0.0, "Ac": 0.0}, "lowest_empty_state_shares": {"O": 0.5, "Si": 0.03, "Hf": 0.01, "Sn": 0.46, "Ac": 0.0}, "threshold_shift_V": -2.443, "largest_force_left_eV_per_angstrom": 1.782, "dopants": {"Ac": {"effective_coordination_number": 6.44, "oxygen_bond_angstrom": 2.599, "share_of_its_oxygens_on_Si": 0.23, "share_of_its_oxygens_on_Hf": 0.77}, "Sn": {"effective_coordination_number": 4.81, "oxygen_bond_angstrom": 2.045, "share_of_its_oxygens_on_Si": 0.26, "share_of_its_oxygens_on_Hf": 0.74}}, "Si_O_Si_bridges": 44, "oxygens_on_one_Si": 8, "O_O_bonds": 0}, "structure_from_the_learned_potentials": {"cell_angstrom": [10.5, 10.5, 30.0], "elements": "O O O O Si O O Si O O O Si O O Si O O Si O O O O O O O O O O Si O Si O Si O O Si O Si O O O O Si O Si O O Si O O Si Si Si O O Si O O O O O Si Si O Si Si O Si Si Si O O O O O O O O O O O Hf Hf O Hf Hf O O O O O O O O O O O O O Hf O Hf O Hf O O O Hf O O O O Hf O O O O O Hf O Hf O Hf Hf Hf Hf Hf Hf Hf Hf O O O Hf Hf O O Hf O O O Hf O Hf O O Sn O O O O O Sn O Ac O O Ac Ac O O O Ac O Sn Sn", "tags": "1011110101001111001100110100100110001000100101010101011100000001010010011121111122212121112221212222221212111222111122121121111121221222222211121111111111111111111111", "positions_angstrom": [[1.157, 1.838, 10.13], [8.316, 8.392, 5.613], [3.969, 4.952, 12.463], [1.252, 0.223, 12.217], [1.234, 1.748, 11.757], [0.39, 7.208, 16.703], [6.318, 6.711, 5.435], [6.064, 7.83, 11.51], [1.421, 1.264, 5.688], [7.927, 1.978, 11.426], [6.534, 1.057, 6.113], [5.37, 5.598, 6.126], [5.73, 6.338, 11.014], [4.081, 5.0, 9.735], [0.006, 7.896, 13.64], [10.389, 2.472, 12.285], [9.181, 1.003, 5.755], [1.27, 0.757, 8.985], [5.559, 0.665, 15.572], [5.848, 3.63, 11.125], [0.269, 9.429, 5.889], [5.67, 9.144, 5.921], [7.597, 9.447, 16.568], [3.195, 7.52, 9.227], [2.613, 5.385, 7.729], [7.631, 7.67, 11.987], [7.86, 4.992, 8.291], [8.038, 2.604, 7.471], [4.911, 4.952, 11.149], [3.978, 0.631, 5.889], [2.709, 4.539, 6.345], [9.187, 6.32, 10.124], [2.627, 8.826, 10.095], [3.137, 3.019, 6.642], [5.168, 0.045, 8.187], [8.206, 8.943, 8.513], [1.342, 9.661, 9.497], [0.126, 0.5, 6.272], [1.202, 4.577, 5.753], [2.591, 0.856, 8.058], [5.78, 1.078, 10.433], [9.595, 8.329, 7.935], [6.825, 8.054, 6.196], [2.44, 8.457, 11.672], [2.78, 1.459, 6.558], [5.968, 8.89, 10.234], [8.992, 4.563, 5.951], [8.941, 7.65, 11.025], [10.44, 6.802, 5.961], [5.333, 8.422, 12.773], [10.389, 5.257, 6.434], [2.244, 9.592, 12.877], [3.793, 6.082, 8.57], [1.313, 8.82, 13.963], [9.404, 3.77, 10.214], [6.301, 2.119, 11.55], [3.939, 5.173, 5.457], [8.042, 10.459, 7.948], [7.034, 8.044, 7.825], [0.086, 0.824, 7.884], [4.993, 6.322, 7.527], [9.786, 8.22, 6.319], [7.77, 4.099, 6.941], [8.582, 8.919, 10.066], [9.235, 4.966, 9.16], [5.2, 10.255, 9.774], [6.305, 4.276, 6.283], [5.329, 0.082, 6.564], [9.03, 3.134, 11.684], [7.97, 1.132, 6.836], [10.423, 5.112, 8.068], [3.685, 10.047, 10.209], [9.793, 3.53, 20.962], [2.44, 1.874, 16.728], [5.712, 7.086, 24.511], [9.166, 0.026, 20.76], [7.125, 3.131, 16.708], [3.384, 1.986, 19.131], [6.704, 5.892, 16.962], [2.484, 2.585, 12.312], [8.475, 1.834, 22.749], [1.755, 8.831, 24.138], [4.341, 0.083, 23.038], [5.588, 7.809, 15.676], [9.589, 3.585, 23.038], [4.817, 5.308, 20.249], [5.753, 5.329, 22.555], [9.199, 4.051, 18.479], [6.637, 5.868, 19.528], [9.542, 7.122, 20.873], [8.154, 7.081, 24.564], [2.903, 0.082, 24.562], [3.226, 5.333, 22.75], [2.823, 9.544, 19.138], [0.462, 7.084, 24.51], [4.642, 0.158, 20.926], [5.712, 3.582, 24.513], [0.505, 8.831, 22.553], [2.903, 3.582, 24.566], [1.754, 5.332, 24.137], [8.154, 0.082, 24.562], [7.007, 8.831, 24.139], [3.423, 10.33, 13.647], [1.755, 1.83, 24.138], [8.822, 8.131, 18.365], [0.503, 5.333, 22.551], [3.144, 6.449, 15.76], [1.06, 5.557, 15.718], [4.235, 7.168, 20.883], [3.226, 1.834, 22.749], [8.477, 8.832, 22.749], [8.474, 5.333, 22.748], [3.246, 3.614, 17.899], [4.742, 8.012, 18.086], [0.476, 6.379, 13.914], [8.38, 1.682, 15.054], [8.154, 3.584, 24.565], [5.753, 1.824, 22.556], [8.507, 8.682, 20.283], [0.502, 1.823, 22.554], [4.533, 8.906, 19.948], [8.497, 4.139, 12.801], [7.006, 1.83, 24.14], [6.684, 7.836, 17.638], [5.187, 5.698, 15.594], [9.162, 1.922, 19.919], [2.023, 0.638, 18.322], [6.964, 1.068, 16.979], [4.34, 3.584, 23.042], [5.285, 1.907, 20.099], [2.903, 7.082, 24.563], [5.754, 8.83, 22.555], [8.703, 1.185, 18.055], [9.591, 0.083, 23.036], [7.006, 5.332, 24.14], [3.226, 8.832, 22.748], [0.463, 3.584, 24.507], [4.341, 7.084, 23.039], [5.713, 0.083, 24.511], [0.462, 0.083, 24.51], [9.339, 8.5, 14.627], [9.78, 8.816, 16.661], [6.301, 4.674, 14.372], [9.591, 7.083, 23.036], [2.984, 5.103, 19.328], [6.621, 8.695, 19.644], [7.212, 4.291, 18.377], [4.506, 3.543, 21.051], [1.352, 4.368, 17.376], [10.126, 7.997, 12.053], [0.57, 1.763, 19.083], [5.844, 1.668, 13.012], [3.547, 8.455, 16.26], [4.28, 4.023, 16.232], [10.322, 2.395, 16.652], [7.219, 2.667, 19.888], [0.531, 10.264, 17.049], [0.388, 5.249, 19.859], [3.872, 2.083, 14.49], [1.97, 4.136, 14.515], [5.778, 0.768, 18.485], [9.675, 4.437, 15.52], [6.716, 9.771, 14.096], [5.205, 3.844, 18.696], [7.976, 3.659, 14.709], [1.927, 4.673, 12.587]]}, "structure_after_r2SCAN": {"cell_angstrom": [10.5, 10.5, 30.0], "elements": "O O O O Si O O Si O O O Si O O Si O O Si O O O O O O O O O O Si O Si O Si O O Si O Si O O O O Si O Si O O Si O O Si Si Si O O Si O O O O O Si Si O Si Si O Si Si Si O O O O O O O O O O O Hf Hf O Hf Hf O O O O O O O O O O O O O Hf O Hf O Hf O O O Hf O O O O Hf O O O O O Hf O Hf O Hf Hf Hf Hf Hf Hf Hf Hf O O O Hf Hf O O Hf O O O Hf O Hf O O Sn O O O O O Sn O Ac O O Ac Ac O O O Ac O Sn Sn", "tags": "1011110101001111001100110100100110001000100101010101011100000001010010011121111122212121112221212222221212111222111122121121111121221222222211121111111111111111111111", "positions_angstrom": [[1.213, 1.832, 10.127], [8.316, 8.392, 5.613], [3.981, 5.325, 12.484], [1.964, 0.68, 12.503], [1.328, 1.964, 11.729], [0.395, 7.164, 16.581], [6.318, 6.711, 5.435], [6.051, 8.001, 11.488], [1.421, 1.264, 5.688], [7.835, 1.986, 11.431], [6.534, 1.057, 6.113], [5.37, 5.598, 6.126], [5.674, 6.51, 10.988], [4.062, 5.033, 9.773], [-0.036, 7.846, 13.518], [10.341, 2.261, 12.168], [9.181, 1.003, 5.755], [1.27, 0.757, 8.985], [5.406, 0.136, 15.563], [5.794, 3.753, 11.259], [0.269, 9.429, 5.889], [5.67, 9.144, 5.921], [7.727, 9.471, 16.467], [3.166, 7.51, 9.29], [2.613, 5.385, 7.729], [7.612, 7.723, 11.974], [7.86, 4.992, 8.291], [8.038, 2.604, 7.471], [4.913, 5.1, 11.155], [3.978, 0.631, 5.889], [2.709, 4.539, 6.345], [9.141, 6.294, 10.12], [2.629, 8.85, 10.129], [3.137, 3.019, 6.642], [5.168, 0.045, 8.187], [8.206, 8.943, 8.513], [1.334, 9.69, 9.567], [0.126, 0.5, 6.272], [1.202, 4.577, 5.753], [2.591, 0.856, 8.058], [5.627, 1.25, 10.393], [9.595, 8.329, 7.935], [6.825, 8.054, 6.196], [2.394, 8.566, 11.74], [2.78, 1.459, 6.558], [6.062, 9.04, 10.194], [8.992, 4.563, 5.951], [8.892, 7.63, 10.974], [10.44, 6.802, 5.961], [5.371, 8.747, 12.69], [10.389, 5.257, 6.434], [2.238, 9.628, 12.998], [3.793, 6.082, 8.57], [0.964, 9.079, 13.818], [9.39, 3.736, 10.193], [6.214, 2.197, 11.565], [3.939, 5.173, 5.457], [8.042, 10.459, 7.948], [7.034, 8.044, 7.825], [0.086, 0.824, 7.884], [4.993, 6.322, 7.527], [9.786, 8.22, 6.319], [7.77, 4.099, 6.941], [8.613, 8.935, 10.06], [9.235, 4.966, 9.16], [5.188, 10.348, 9.768], [6.305, 4.276, 6.283], [5.329, 0.082, 6.564], [9.021, 3.057, 11.64], [7.97, 1.132, 6.836], [10.423, 5.112, 8.068], [3.704, 10.041, 10.245], [9.615, 3.733, 20.767], [2.44, 1.831, 16.617], [5.57, 7.243, 24.307], [9.103, 0.157, 20.611], [6.899, 2.895, 16.48], [3.291, 2.133, 19.038], [6.769, 5.748, 16.695], [2.302, 3.193, 12.091], [8.332, 1.992, 22.545], [1.612, 8.989, 23.933], [4.199, 0.24, 22.834], [6.104, 7.725, 15.281], [9.446, 3.742, 22.834], [4.797, 5.508, 20.065], [5.61, 5.486, 22.351], [9.072, 3.955, 18.228], [6.571, 6.02, 19.134], [9.426, 7.246, 20.699], [8.012, 7.238, 24.359], [2.76, 0.24, 24.358], [3.083, 5.49, 22.546], [2.815, 9.56, 18.796], [0.319, 7.242, 24.305], [4.457, 0.271, 20.73], [5.57, 3.739, 24.309], [0.362, 8.988, 22.348], [2.76, 3.739, 24.361], [1.612, 5.489, 23.933], [8.011, 0.239, 24.357], [6.864, 8.988, 23.934], [3.353, 9.822, 14.203], [1.612, 1.987, 23.933], [8.844, 8.077, 18.234], [0.36, 5.49, 22.347], [3.509, 6.9, 15.21], [0.652, 5.41, 15.74], [4.262, 7.389, 20.578], [3.083, 1.991, 22.545], [8.334, 8.989, 22.544], [8.332, 5.491, 22.543], [3.214, 3.751, 17.784], [4.925, 8.303, 17.562], [0.689, 6.37, 13.72], [8.339, 1.534, 14.804], [8.011, 3.741, 24.361], [5.61, 1.982, 22.351], [8.454, 8.828, 20.19], [0.36, 1.981, 22.349], [4.561, 9.136, 19.601], [8.619, 4.073, 12.803], [6.863, 1.988, 23.935], [6.833, 7.687, 17.574], [5.283, 5.717, 15.336], [9.1, 2.065, 19.832], [1.996, 0.754, 18.324], [6.891, 0.842, 17.026], [4.197, 3.741, 22.837], [5.178, 2.059, 20.052], [2.76, 7.239, 24.359], [5.611, 8.987, 22.351], [8.553, 1.158, 17.996], [9.449, 0.24, 22.832], [6.863, 5.489, 23.935], [3.083, 8.99, 22.544], [0.32, 3.742, 24.303], [4.198, 7.242, 22.834], [5.57, 0.241, 24.307], [0.319, 0.24, 24.305], [9.246, 8.212, 14.542], [9.794, 8.79, 16.592], [6.205, 4.497, 14.117], [9.448, 7.24, 22.832], [3.018, 5.306, 19.068], [6.636, 8.736, 19.384], [7.112, 4.226, 18.144], [4.386, 3.731, 20.841], [1.258, 4.366, 17.282], [10.132, 7.899, 11.943], [0.455, 1.871, 18.95], [5.765, 1.667, 13.009], [4.358, 8.67, 15.572], [4.205, 4.168, 16.048], [10.227, 2.226, 16.552], [7.108, 2.713, 19.706], [0.483, 10.249, 17.055], [0.323, 5.418, 19.738], [3.91, 2.072, 14.628], [1.907, 4.18, 14.624], [5.604, 0.69, 18.449], [9.475, 4.424, 15.418], [7.21, 9.83, 13.946], [5.159, 3.888, 18.527], [7.832, 3.492, 14.604], [2.048, 5.055, 12.918]]}, "run_times": ["melt and quench of 2 cells with the learned potential PET-MAD, 64 runs (166 atoms): 2,729 to 7,114 s each on 4 vCPUs (AMD EPYC, Intel Xeon).", "r²SCAN relaxation, 127 runs (166 atoms): 375 to 3,554 s each on 16 vCPUs (AMD EPYC, Intel Xeon).", "HSE06 single point, 3 runs (166 atoms): 745 to 1,917 s each on 16 vCPUs (AMD EPYC, Intel Xeon)."]}